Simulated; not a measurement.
{"formula": "TlGeI3", "space_group": "Pnma", "property": "dielectric response", "method": {"name": "r²SCAN perturbation theory for the field, and r²SCAN+rVV10 finite displacements for the vibrations, at 0 K", "program": "dft", "known_error": "In our tests against measurements, in r²SCAN, electronic permittivities of main-group and closed-shell compounds were typically 4% too high (65 crystals), and static ones over 40 were from 6 to 130% too high, the largest worst (8, mostly measured at room temperature)."}, "notes": ["The indices and the reflectance, at normal incidence, hold well below the gap and above the vibrations, and the polarisability is by Clausius and Mossotti's relation. A single permittivity is a mean over directions, and the single index and the reflectance follow from the mean electronic permittivity. The principal indices are listed lowest first, and the birefringence is their spread.", "Tensors have x along a and y in the plane of a and b, and a Born tensor is that of the atom at its site's listed position, with a row for each direction of the field. An element's sites are numbered in the structure's order.", "The listed frequencies are harmonic, at Γ and transverse, with each degenerate set given once. Stability away from Γ wasn't calculated.", "The values leave out spin–orbit coupling.", "The remaining notes are on the crystal's structure and ground state.", "Without spin–orbit coupling, the gap in r²SCAN+rVV10 of a halide of Tl or Pb is typically about 10% too narrow.", "With spin–orbit coupling a gap in r²SCAN+rVV10 is usually too narrow, so it needn't be nearer the real one than the gap without."], "caution": "Some of these results are doubtful; see the notes after them.", "values": {"static_permittivity": 43.8, "electronic_permittivity": 7.28, "ionic_permittivity": 36.6, "refractive_index": 2.7, "principal_refractive_indices": [2.641, 2.666, 2.785], "birefringence": 0.144, "reflectance_below_the_gap": 0.211, "electronic_polarisability_Å3_per_formula_unit": 29.0, "static_permittivity_tensor": [[28.0, 0, 0], [0, 78.9, 0], [0, 0, 24.6]], "electronic_permittivity_tensor": [[6.97, 0, 0], [0, 7.76, 0], [0, 0, 7.11]], "born_charges_e": [{"site": "Tl", "mean": 2.27, "tensor": [[2.35, 0, -0.16], [0, 1.82, 0], [0.22, 0, 2.62]]}, {"site": "Ge", "mean": 3.9, "tensor": [[3.3, 0, 0.76], [0, 5.06, 0], [0.36, 0, 3.33]]}, {"site": "I1", "mean": -1.86, "tensor": [[-2.1, 0, -0.58], [0, -1.17, 0], [-0.43, 0, -2.31]]}, {"site": "I2", "mean": -2.16, "tensor": [[-1.69, 0, -0.81], [0, -3.13, 0], [-0.65, 0, -1.66]]}, {"site": "I3", "mean": -2.14, "tensor": [[-1.87, 0, -0.34], [0, -2.58, 0], [-0.11, 0, -1.98]]}], "infrared_active_frequencies_cm-1": [23, 24, 33, 34, 36, 37, 43, 44, 47, 53, 57, 62, 72, 85, 87, 94, 96, 101, 122, 128, 148, 170], "permittivity_that_each_adds": [3.21, 0.76, 0.06, 0.38, 0.0, 3.55, 1.99, 22.0, 0.34, 0.36, 1.3, 0.01, 0.01, 0.2, 0.03, 0.01, 0.19, 0.0, 1.18, 0.49, 0.48, 0.0], "other_optical_frequencies_cm-1": [15, 24, 25, 28, 29, 30, 33, 35, 36, 36, 37, 39, 44, 54, 55, 57, 57, 58, 59, 60, 60, 63, 71, 71, 75, 75, 87, 89, 90, 101, 101, 132, 133, 151, 160], "highest_polar_longitudinal_frequency_cm-1": 171}, "structure": {"cell": {"a": 10.13, "b": 4.364, "c": 16.224}, "sites": [["Tl", "4c", 0.0629, 0.25, 0.172], ["Ge", "4c", 0.3375, 0.25, 0.9406], ["I", "4c", 0.2083, 0.25, 0.7853], ["I", "4c", 0.3364, 0.25, 0.5082], ["I", "4c", 0.4788, 0.25, 0.114]], "relaxed_in": "r²SCAN+rVV10", "starting_structure": "a calculated one from the Materials Project"}, "ground_state": {"method": "r²SCAN+rVV10", "program": "dft", "energy_above_hull_meV_per_atom": 0, "magnetic_order": "none"}, "notes_on_the_results": {"notes": ["Of the 36.6 that the ions add to the mean permittivity, 22.0 comes from the vibration at 44 cm⁻¹ (kinetic energy 65% Ge and 35% I), 3.55 from that at 37 cm⁻¹ (60% Tl and 37% I) and 3.21 from that at 23 cm⁻¹ (66% Tl and 29% I). The polar vibrations' mean frequency, weighted by what each adds and taken over inverse squares, is 39 cm⁻¹.", "The lowest optical vibration's kinetic energy is 83% Tl and 16% I, and the highest one's 75% Ge and 24% I.", "The lowest frequency is too near zero to tell whether the crystal would distort, since for such a vibration a real one under 20 cm⁻¹ can't be told from an imaginary one.", "The structure's symmetry forbids piezoelectricity.", "The remaining notes are on the crystal's structure and ground state.", "Only estimates put some other structures of this formula higher, so one may still be lower. They rest partly on a stored DFT result in the DFT code's r²SCAN, shifted by a fit to the scale of the DFT code's r²SCAN+rVV10, and partly on a structure that a learned potential relaxed, and DFT didn't.", "The ground state's band edges weren't searched for again with spin–orbit coupling, so its gap with that may be too wide."]}, "run_times": {"this_property": ["r²SCAN+rVV10 finite-difference Γ-point phonons with their ground state (20 atoms, 30 k-points): 3.5 min on 16 vCPUs (AMD EPYC).", "r²SCAN DFPT permittivity and Born charges with their ground state (20 atoms, 30 k-points, further k-points of its own for the field's response): 69 s on 16 vCPUs (AMD EPYC).", "Together these used 75 vCPU-minutes."]}}